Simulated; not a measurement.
{"step": "SiH2F* → SiHF* + H*", "face": "ZrSi₂(021)", "about": "Part of a network of reactions for the thermal atomic layer deposition of ZrSi2 on itself. The slab was cut from the crystal at rev-vdW-DF2's lattice (a = 3.698, b = 14.789, c = 3.674 Å), and is 8.9 Å thick, with its lowest 56% of atoms held and Si outermost. In rev-vdW-DF2 it had the lowest surface energy, by only 2.8%, of 36 endings of 9 low-index faces that aren't polar, each in its smallest cell, at chemical potentials midway between those of the film's equilibria with its two neighbouring solids. In rev-vdW-DF2's tests of this slab with Cl, CO and an adatom, a finer k-mesh than the energies' moved an energy of adsorption by up to 0.02 eV (1.3%), a wider cell (where the site was the same) by 0.03 eV (2.3%), and more held layers by 0.10 eV (7.1%), where the percentages are of those energies' mean size. By rev-vdW-DF2's static energies this ending would take up more Si even at the film's Si-poor limit, so a lone fragment here binds to a face that would probably be partly covered.", "method": "Plane-wave PAW DFT in our DFT code. rev-vdW-DF2 made the structures and vibrations, from starts that learned potentials proposed, and r²SCAN+rVV10, optB88-vdW and RPBE are single points on those structures. optB88-vdW is close kin to rev-vdW-DF2, so their agreement shows little, and RPBE has no dispersion, so it binds large fragments too weakly. A star marks what is adsorbed. Each fragment is alone in its cell on a clean face, where a film that grows is crowded and rough. Energies are electronic, with no zero-point energy unless they say so. The slab is Zr18Si36, with its lowest 30 atoms held, in a cell of 0.92 nm² by 25 Å, with a dipole correction. Its k-mesh is 2×2 shifted for structures and 3×3 for energies, which are extrapolated from a Gaussian smearing of 0.2 eV. Each energy had a search for lower electronic states. rev-vdW-DF2's also tested for a magnet, and the other methods have spin only where it found one. Wavenumbers are with the slab held still, so by the reduced mass the stretch of a bond to one of its atoms is too low, by up to about half where that atom is much the lighter. Reactants and products are each at their lowest found, and apart, from runs that aren't among those timed here. Atoms count as bonded within 1.22 times the sum of their covalent radii plus 0.1 Å, and hollows of different stacking aren't told apart.", "search": "The learned potential PET-MAD began 18 scans and 40 guesses with the bonds half made, and refined the lowest, which it also tried at 24 other places. Another learned potential climbed from 32 copies of the lowest tops. DFT tried 4 of the lowest paths, and a lower one may exist. Moves between sites and conformers are taken to be faster than the step. One calculator jumped between all these structures, which is the likely cause of any warning on its trajectory's energy.", "known_errors": ["Against 15 barriers of small molecules on Ru, Rh, Ir and NiAl, derived from measurements (three are those of functionals that match molecular beams, one of them RPBE), the mean absolute error was 0.41 eV (46% of the mean size) in rev-vdW-DF2, 0.50 (55%) in r²SCAN+rVV10, 0.35 (39%) in optB88-vdW and 0.16 (18%) in RPBE. On average rev-vdW-DF2 put the 7 from the gas 0.56 eV (77%) too low, the 5 splittings on the surface 0.29 eV (31%) too low and the 3 recombinations 0.28 eV (22%) too high. In rev-vdW-DF2, 29 differences between them of over 0.2 eV (0.87 on average) were 58% off, and 86% had the right sign. So rev-vdW-DF2 missed our pass mark (0.2 eV and 25%, with differences under 50% off and 85% right in sign). RPBE met it. Trends between faces are barely tested. No measured case had a halogen, a precursor or a large ligand, or was on Mo or a silicide.", "A random 162 steps were searched again on PET-MAD alone, about three times as hard and from another seed. In rev-vdW-DF2 its top was over 0.1 eV lower (about 14% of a typical barrier) in 24, and that much higher in 11. Only 10 of the lower ones were converged saddles that lead to the products, and those were at most 0.5 eV lower.", "As a test of the program alone, VASP made r²SCAN+rVV10 single points on the same structures for 1099 steps of smaller fragments without spin. Its barriers differed from our DFT code's by a mean 0.004 eV (0.6% of their mean size), and by at most 0.03."], "outcome": "The top is a saddle that was converged on DFT's forces, with a negative curvature along its mode. DFT relaxations from its two sides gave the structures before and after it. Those could stop at 0.05 eV/Å, so either may be a shelf and no true minimum.", "top_above_the_reactants_eV": {"rev-vdW-DF2": 0.54, "r²SCAN+rVV10": 0.54, "optB88-vdW": 0.61, "RPBE": 0.67, "range": "0.13 eV, 22% of their mean size (0.07 eV without RPBE)"}, "reaction_energy_eV": {"rev-vdW-DF2": -0.26, "r²SCAN+rVV10": -0.37, "optB88-vdW": -0.2, "RPBE": -0.31, "range": "0.17 eV, 60% of their mean size (0.17 eV without RPBE)", "signs": "agree"}, "rates": {"about": "By transition-state theory, at kT/h over the highest in free energy of the top and the two sides, with no tunnelling, diffusion or count of equivalent paths. Where two fragments meet, a constant is per site, and is to be multiplied by both coverages. The adsorbate's atoms vibrate harmonically on a rigid slab, with imaginary modes and those under 50 cm⁻¹ raised to that, which understates the entropy of what is loosely bound.", "°C": [200, 300, 400], "forward": {"rev-vdW-DF2_zero_point_change_to_the_top_eV": -0.1, "rev-vdW-DF2_prefactor_over_the_top_at_300_°C_per_s": "2.7e+12", "log10_rate_constant_per_s": {"rev-vdW-DF2": [7.7, 8.6, 9.2], "r²SCAN+rVV10": [7.7, 8.6, 9.2], "optB88-vdW": [7.0, 8.0, 8.7], "RPBE": [6.4, 7.5, 8.3], "range": [1.3, 1.1, 0.9], "range_without_RPBE": [0.7, 0.6, 0.5]}}, "backward": {"rev-vdW-DF2_zero_point_change_to_the_top_eV": -0.06, "rev-vdW-DF2_prefactor_over_the_top_at_300_°C_per_s": "2.8e+12", "log10_rate_constant_per_s": {"rev-vdW-DF2": [4.5, 5.9, 6.9], "r²SCAN+rVV10": [3.3, 5.0, 6.1], "optB88-vdW": [4.4, 5.9, 6.9], "RPBE": [2.6, 4.4, 5.6], "range": [1.9, 1.5, 1.3], "range_without_RPBE": [1.2, 0.9, 0.8]}}}, "in_rev-vdW-DF2": {"apart": {"SiH2F*": "Si to 1 Si and 1 Zr; H to 1 Zr", "SiHF*": "Si to 2 Si and 1 Zr", "H*": "H to 1 Si and 1 Zr"}, "along_the_path": {"before": {"eV_against_the_top_on_the_structures_mesh": -0.22, "parting_Si2–H4_Å": 1.68, "bonded": "F to 1 Zr; Si to 2 Si and 2 Zr; H to 1 Zr"}, "top": {"eV_against_the_top_on_the_structures_mesh": 0.0, "parting_Si2–H4_Å": 2.19, "bonded": "F to 1 Zr; Si to 2 Si and 2 Zr; H to 1 Zr"}, "after": {"eV_against_the_top_on_the_structures_mesh": -0.19, "parting_Si2–H4_Å": 3.23, "bonded": "Si to 2 Si and 1 Zr; H to 1 Si and 1 Zr"}}, "at_the_top": {"bonds_to_the_slab_Å": {"F1–Zr(s)": [2.52], "Si2–Si(s)": [2.32, 2.42], "Si2–Zr(s)": [2.94, 3.06], "H4–Zr(s)": [2.0]}, "own_bonds_Å": {"F1–Si2": 1.72, "Si2–H3": 1.49}, "bader_charge_e": -0.56, "bader_charges_e": {"F1": -0.88, "Si2": 1.35, "H3": -0.61, "H4": -0.42}, "work_function_eV": {"clean": 4.95, "with_it": 4.82}, "d_band_centre_of_the_bonded_atoms_when_clean_eV": 1.29, "largest_move_of_a_slab_atom_Å": 0.18, "wavenumbers_cm-1": "618i 123 140 180 272 323 529 584 631 742 1271 2154", "structure_Å": "F1 0.00 0.00 1.22; Si2 0.92 1.44 1.02; H3 1.08 1.92 2.42; H4 1.61 3.44 0.47; Zr(s) 0.15 -0.46 -1.25; Zr(s) 2.24 2.70 -1.29; Si(s) -0.60 2.34 -0.49; Si(s) 2.77 0.19 0.11"}}, "run_times": ["a search for a fragment's poses with the learned potential PET-MAD (58 atoms): 109 s on 16 vCPUs (AMD EPYC).", "a search for a step's saddles with the learned potential PET-MAD (58 atoms): 356 s on 16 vCPUs (Intel Xeon).", "rev-vdW-DF2 search for a saddle and its ends in our DFT code, with the learned potential PET-MAD choosing the steps, 2 runs (58 atoms): 174 to 1,287 s each on 16 vCPUs (Intel Xeon).", "rev-vdW-DF2 relaxation of a slab in our DFT code (54 atoms): 18 s on 16 vCPUs (AMD EPYC).", "rev-vdW-DF2 single point on a slab in our DFT code, with a search for lower electronic states, 3 runs (54 to 58 atoms): 11 to 128 s each on 16 vCPUs (AMD EPYC).", "r²SCAN+rVV10 single point on a slab in our DFT code, with a search for lower electronic states, 2 runs (54 to 58 atoms): 83 to 105 s each on 16 vCPUs (Intel Xeon).", "optB88-vdW single point on a slab in our DFT code, with a search for lower electronic states, 2 runs (54 to 58 atoms): 50 to 67 s each on 16 vCPUs (Intel Xeon).", "RPBE single point on a slab in our DFT code, with a search for lower electronic states, 2 runs (54 to 58 atoms): 16 to 18 s each on 16 vCPUs (AMD EPYC).", "searches for saddles and their ends with a learned potential, and not DFT (58 atoms): 12 s on one shared H100.", "rev-vdW-DF2 force constants of an adsorbate by finite differences in our DFT code (58 atoms): 216 s on 16 vCPUs (AMD EPYC)."]}